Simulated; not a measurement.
{"series": "Ions by the loss of Cl from ZrClₙBr, in the gas", "what_changes": "the number of Cl ligands, n", "about": "These values are gathered from the members' own records, and the series may have further members that aren't given here. A pair of members is compared in the methods that have both. The methods disagree on it if two put it in opposite orders, each by more than any stated margin, and it's otherwise too close to tell if one is within that margin. Signs are counted likewise. A percentage is null where the mean size is within the margin. Agreement between methods doesn't show that they're right.", "quantities": [{"quantity": "the threshold at 0 K of dissociative attachment, with the electron on what is lost, in eV", "methods_and_checks": ["A threshold is the least energy that an electron has to bring for the parts at rest, with no barrier or resonance calculated, and a negative one means that the step gives out energy. Single points in PySCF, in a triple-zeta basis with diffuse functions (quadruple zeta for CCSD(T)), on ωB97X-D3(BJ) structures, with a shared spin–orbit shift and, unless the value is vertical, zero-point energy. A member may never have been made. Each ion has the lowest form that any start reached. Other isomers weren't searched for, and may lie lower. Thresholds of attachment aren't checked against measurements."], "members": [{"member": "e⁻ + ZrClBr → ZrBr + Cl⁻", "note": "The doublet of ZrBr lies too close to its quartet to be sure of its spin.", "ωB97M-V": 1.77, "PBE0-D3(BJ)": 1.73, "r²SCAN-D4": 1.7, "B2GP-PLYP-D3(BJ)": 1.92, "CCSD(T)": 1.92}, {"member": "e⁻ + ZrCl2Br → ZrClBr + Cl⁻", "ωB97M-V": 1.67, "PBE0-D3(BJ)": 1.68, "r²SCAN-D4": 1.71, "B2GP-PLYP-D3(BJ)": 1.77, "CCSD(T)": 1.74}, {"member": "e⁻ + ZrCl3Br → ZrCl2Br + Cl⁻", "ωB97M-V": 1.26, "PBE0-D3(BJ)": 1.34, "r²SCAN-D4": 1.37, "B2GP-PLYP-D3(BJ)": 1.43, "CCSD(T)": 1.36}], "agreement": {"margin": 0.05, "all methods": {"on_each_member's_sign": {"agree": 3, "disagree": 0}, "on_each_pair's_order": {"agree": 2, "disagree": 0, "too_close_to_tell": 1}}, "PBE0-D3(BJ) against ωB97M-V": {"on_each_member's_sign": {"agree": 3, "disagree": 0}, "on_each_pair's_order": {"agree": 2, "disagree": 0, "too_close_to_tell": 1}, "mean_difference": 0.0167, "mean_absolute_difference_as_percent_of_the_mean_size": 2.8, "mean_absolute_difference_in_changes_between_members_as_percent_of_their_mean_size": 23.5}, "r²SCAN-D4 against ωB97M-V": {"on_each_member's_sign": {"agree": 3, "disagree": 0}, "on_each_pair's_order": {"agree": 2, "disagree": 0, "too_close_to_tell": 1}, "mean_difference": 0.0267, "mean_absolute_difference_as_percent_of_the_mean_size": 4.7, "mean_absolute_difference_in_changes_between_members_as_percent_of_their_mean_size": 35.3}, "B2GP-PLYP-D3(BJ) against ωB97M-V": {"on_each_member's_sign": {"agree": 3, "disagree": 0}, "on_each_pair's_order": {"agree": 3, "disagree": 0}, "mean_difference": 0.14, "mean_absolute_difference_as_percent_of_the_mean_size": 8.9, "mean_absolute_difference_in_changes_between_members_as_percent_of_their_mean_size": 13.7}, "CCSD(T) against ωB97M-V": {"on_each_member's_sign": {"agree": 3, "disagree": 0}, "on_each_pair's_order": {"agree": 3, "disagree": 0}, "mean_difference": 0.107, "mean_absolute_difference_as_percent_of_the_mean_size": 6.8, "mean_absolute_difference_in_changes_between_members_as_percent_of_their_mean_size": 15.7}}}, {"quantity": "the threshold at 0 K of dissociative ionisation, in eV", "methods_and_checks": ["A threshold is the least energy that an electron has to bring for the parts at rest, with no barrier or resonance calculated, and a negative one means that the step gives out energy. Single points in PySCF, in a triple-zeta basis with diffuse functions (quadruple zeta for CCSD(T)), on ωB97X-D3(BJ) structures, with a shared spin–orbit shift and, unless the value is vertical, zero-point energy. A member may never have been made. Each ion has the lowest form that any start reached. Other isomers weren't searched for, and may lie lower. The check that follows covers only the members that are marked as within it. On 16 measured thresholds of dissociative ionisation (of halomethanes, three hydrides and three carbonyls), ωB97M-V is off by a mean of 0.25 eV (2.1%), which passes the limit of 3% that was set beforehand, as do its trends."], "members": [{"member": "e⁻ + ZrClBr → ZrBr⁺ + Cl + 2 e⁻", "ωB97M-V": 11.84, "PBE0-D3(BJ)": 11.83, "r²SCAN-D4": 11.89, "B2GP-PLYP-D3(BJ)": 11.84, "CCSD(T)": 11.89}, {"member": "e⁻ + ZrCl2Br → ZrClBr⁺ + Cl + 2 e⁻", "ωB97M-V": 12.43, "PBE0-D3(BJ)": 12.37, "r²SCAN-D4": 12.42, "B2GP-PLYP-D3(BJ)": 12.45, "CCSD(T)": 12.48}, {"member": "e⁻ + ZrCl3Br → ZrCl2Br⁺ + Cl + 2 e⁻", "ωB97M-V": 12.68, "PBE0-D3(BJ)": 12.6, "r²SCAN-D4": 12.65, "B2GP-PLYP-D3(BJ)": 12.68, "CCSD(T)": 12.7}], "agreement": {"margin": 0.05, "all methods": {"on_each_member's_sign": {"agree": 3, "disagree": 0}, "on_each_pair's_order": {"agree": 3, "disagree": 0}}, "PBE0-D3(BJ) against ωB97M-V": {"on_each_member's_sign": {"agree": 3, "disagree": 0}, "on_each_pair's_order": {"agree": 3, "disagree": 0}, "mean_difference": -0.05, "mean_absolute_difference_as_percent_of_the_mean_size": 0.4, "mean_absolute_difference_in_changes_between_members_as_percent_of_their_mean_size": 8.3}, "r²SCAN-D4 against ωB97M-V": {"on_each_member's_sign": {"agree": 3, "disagree": 0}, "on_each_pair's_order": {"agree": 3, "disagree": 0}, "mean_difference": 0.00333, "mean_absolute_difference_as_percent_of_the_mean_size": 0.2, "mean_absolute_difference_in_changes_between_members_as_percent_of_their_mean_size": 9.5}, "B2GP-PLYP-D3(BJ) against ωB97M-V": {"on_each_member's_sign": {"agree": 3, "disagree": 0}, "on_each_pair's_order": {"agree": 3, "disagree": 0}, "mean_difference": 0.00667, "mean_absolute_difference_as_percent_of_the_mean_size": 0.1, "mean_absolute_difference_in_changes_between_members_as_percent_of_their_mean_size": 2.4}, "CCSD(T) against ωB97M-V": {"on_each_member's_sign": {"agree": 3, "disagree": 0}, "on_each_pair's_order": {"agree": 3, "disagree": 0}, "mean_difference": 0.04, "mean_absolute_difference_as_percent_of_the_mean_size": 0.3, "mean_absolute_difference_in_changes_between_members_as_percent_of_their_mean_size": 3.6}}}, {"quantity": "the threshold at 0 K of dissociative attachment, with the electron on what remains, in eV", "methods_and_checks": ["A threshold is the least energy that an electron has to bring for the parts at rest, with no barrier or resonance calculated, and a negative one means that the step gives out energy. Single points in PySCF, in a triple-zeta basis with diffuse functions (quadruple zeta for CCSD(T)), on ωB97X-D3(BJ) structures, with a shared spin–orbit shift and, unless the value is vertical, zero-point energy. A member may never have been made. Each ion has the lowest form that any start reached. Other isomers weren't searched for, and may lie lower. Thresholds of attachment aren't checked against measurements."], "members": [{"member": "e⁻ + ZrClBr → ZrBr⁻ + Cl", "note": "In the reference determinant of B2GP-PLYP-D3(BJ), ZrBr⁻ is a mixture of spins (⟨S²⟩ is 2.22, against 2.00 for a pure triplet), which makes B2GP-PLYP-D3(BJ) less sure.", "ωB97M-V": 4.17, "PBE0-D3(BJ)": 4.27, "r²SCAN-D4": 4.34, "B2GP-PLYP-D3(BJ)": 4.3, "CCSD(T)": 4.09}, {"member": "e⁻ + ZrCl2Br → ZrClBr⁻ + Cl", "note": "The methods disagree on the spin of ZrClBr⁻: the quartet is lower in PBE0-D3(BJ), by up to 0.02 eV. The relaxed ZrClBr⁻ is taken as the doublet in every method.", "ωB97M-V": 3.66, "PBE0-D3(BJ)": 3.9, "r²SCAN-D4": 3.91, "B2GP-PLYP-D3(BJ)": 3.77, "CCSD(T)": 3.64}, {"member": "e⁻ + ZrCl3Br → ZrCl2Br⁻ + Cl", "note": "The methods disagree on the spin of ZrCl2Br⁻: the triplet is lower in PBE0-D3(BJ) and r²SCAN-D4, by up to 0.07 eV. The relaxed ZrCl2Br⁻ is taken as the singlet in every method. In ωB97M-V, ZrCl2Br⁻ is a mixture of spins (⟨S²⟩ is 0.33, against 0.00 for a pure singlet), and no energy is corrected for that.", "ωB97M-V": 3.39, "PBE0-D3(BJ)": 3.52, "r²SCAN-D4": 3.6, "B2GP-PLYP-D3(BJ)": 3.61, "CCSD(T)": 3.44}], "agreement": {"margin": 0.05, "all methods": {"on_each_member's_sign": {"agree": 3, "disagree": 0}, "on_each_pair's_order": {"agree": 3, "disagree": 0}}, "PBE0-D3(BJ) against ωB97M-V": {"on_each_member's_sign": {"agree": 3, "disagree": 0}, "on_each_pair's_order": {"agree": 3, "disagree": 0}, "mean_difference": 0.157, "mean_absolute_difference_as_percent_of_the_mean_size": 4.2, "mean_absolute_difference_in_changes_between_members_as_percent_of_their_mean_size": 17.9}, "r²SCAN-D4 against ωB97M-V": {"on_each_member's_sign": {"agree": 3, "disagree": 0}, "on_each_pair's_order": {"agree": 3, "disagree": 0}, "mean_difference": 0.21, "mean_absolute_difference_as_percent_of_the_mean_size": 5.6, "mean_absolute_difference_in_changes_between_members_as_percent_of_their_mean_size": 10.3}, "B2GP-PLYP-D3(BJ) against ωB97M-V": {"on_each_member's_sign": {"agree": 3, "disagree": 0}, "on_each_pair's_order": {"agree": 3, "disagree": 0}, "mean_difference": 0.153, "mean_absolute_difference_as_percent_of_the_mean_size": 4.1, "mean_absolute_difference_in_changes_between_members_as_percent_of_their_mean_size": 14.1}, "CCSD(T) against ωB97M-V": {"on_each_member's_sign": {"agree": 3, "disagree": 0}, "on_each_pair's_order": {"agree": 3, "disagree": 0}, "mean_difference": -0.0167, "mean_absolute_difference_as_percent_of_the_mean_size": 1.3, "mean_absolute_difference_in_changes_between_members_as_percent_of_their_mean_size": 16.7}}}]}